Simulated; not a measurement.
{"formula": "TlBa2BiO6", "space_group": "C2/m", "property": "Bader charges", "method": {"name": "r²SCAN, with Bader's analysis of the density", "program": "our DFT code", "known_error": "In our tests on over 100 crystals, our DFT code's and VASP's mean charges of an element differed by 0.01 e in the median, and by about 0.3 e at most, in perchlorates, where our DFT code's match a calculation with all the electrons."}, "notes": ["A Bader charge is not an oxidation state: in a salt it's usually smaller, and in an alloy it also counts how the atoms share the space.", "Our own script averages the atoms' charges, and gives any maximum of the density on a bond between two like atoms of a non-metal or metalloid to those atoms.", "The values leave out spin–orbit coupling."], "caution": "The crystal's structure or ground state is in some doubt; see the notes after the results.", "values": {"mean_charges_e": {"Tl": 1.65, "Ba": 1.6, "Bi": 2.55, "O": -1.23}, "mean_basin_volumes_Å3": {"Tl": 14.8, "Ba": 23.3, "Bi": 12.3, "O": 14.2}}, "structure": {"cell": {"a": 10.481, "b": 6.056, "c": 6.142, "beta": 125.51}, "sites": [["Tl", "2a", 0, 0, 0], ["Ba", "4i", 0.2495, 0, 0.7449], ["Bi", "2d", 0, 0.5, 0.5], ["O", "4i", 0.2573, 0, 0.1905], ["O", "8j", 0.037, 0.2568, 0.2971]], "relaxed_in": "r²SCAN", "starting_structure": "a calculated one, made by putting other elements into a structure from the Materials Project or the Crystallography Open Database and relaxing it with the learned potential PET-OMat"}, "ground_state": {"method": "r²SCAN", "program": "our DFT code", "energy_above_hull_meV_per_atom": 0, "magnetic_order": "none"}, "notes_on_the_results": {"notes": ["The remaining notes are on the crystal's structure and ground state.", "In r²SCAN, a gap as narrow as this crystal's is often half the real one, or less."]}, "run_times": {"this_property": ["Our DFT code, r²SCAN single point with Bader charges (10 atoms, 6×6×6 k-mesh): 18 s on 4 vCPUs (Intel Xeon)."]}}